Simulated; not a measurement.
{"formula": "Na2Al(OH)4Cl", "space_group": "P4/nmm", "property": "Seebeck coefficient against doping and temperature", "of": {"carriers": "electrons"}, "method": {"name": "Boltzmann equation at a constant relaxation time, on HSE06's bands with spin–orbit coupling, as our own script fitted them to its levels and r²SCAN's", "program": "The DFT code and BoltzTraP2 26.3.1", "known_error": "In our only tests with gaps over 1 eV in r²SCAN, on three oxides and TiCoSb, whose gaps reach 2.2 eV, it fell short of all 14 measured coefficients, typically by a third."}, "notes": ["BoltzTraP2 interpolated the bands from 80 k-points that symmetry leaves distinct, and misses further points near the edges by about 1 meV.", "Each mass is that of one parabolic band with as many electrons and the same conductivity or Seebeck coefficient.", "The values without an axis are for grains of all orientations side by side.", "While one sign of carrier conducts, the coefficient depends on how the relaxation time changes with energy, and not on its length. The second set of values has scattering in proportion to the density of states, which in doped crystals missed measurements by more, nearly always falling short, and sometimes had the wrong sign.", "The highest power factor is sought among the dopings of 10¹⁷ to 10²¹ per cm³ that give the coefficient the carriers' own sign, and leave the Fermi level within 0.5 eV of the gap.", "Doping only moves the Fermi level in the static crystal's bands, which is crude at 10²¹ per cm³. Phonon drag and polarons are left out, and whether the crystal can be so doped or so heated isn't calculated.", "The remaining notes are on the crystal's structure and ground state.", "The gap in r²SCAN is typically 20 to 30% too narrow, by our tests."], "caution": "Some of these results are doubtful; see the notes after them.", "structure": {"origin_choice": 2, "cell": {"a": 7.509, "c": 4.999}, "sites": [["Na", "4d", 0, 0, 0], ["Al", "2b", 0.75, 0.25, 0.5], ["O", "8i", 0.25, 0.5641, 0.2836], ["H", "8i", 0.25, 0.0424, 0.3926], ["Cl", "2c", 0.25, 0.25, 0.7355]], "relaxed_in": "r²SCAN", "starting_structure": "a calculated one from the Materials Project"}, "values": {"net_doping_per_cm3": [1e+18, 1e+19, 1e+20, 1e+21], "seebeck_coefficient_microvolt_per_K": {"300 K": [-394, -204, -64, null], "600 K": [-484, -288, -116, null], "900 K": [-536, -340, -157, null]}, "seebeck_coefficient_with_scattering_by_density_of_states_microvolt_per_K": {"300 K": [-345, -162, -42, null], "600 K": [-436, -243, -83, null], "900 K": [-488, -292, -116, null]}, "seebeck_coefficient_by_axis_microvolt_per_K": {"a": {"300 K": [-394, -204, -64, null], "600 K": [-484, -289, -117, null], "900 K": [-537, -340, -157, null]}, "c": {"300 K": [-394, -204, -63, null], "600 K": [-483, -288, -116, null], "900 K": [-536, -340, -157, null]}}, "conductivity_over_relaxation_time_1e18_per_ohm_m_s": {"300 K": [0.06, 0.6, 5.8, null], "600 K": [0.059, 0.59, 5.8, null], "900 K": [0.058, 0.58, 5.7, null]}, "conductivity_over_relaxation_time_by_axis_1e18_per_ohm_m_s": {"a": {"300 K": [0.06, 0.6, 5.8, null], "600 K": [0.059, 0.59, 5.8, null], "900 K": [0.058, 0.58, 5.7, null]}, "c": {"300 K": [0.061, 0.6, 5.8, null], "600 K": [0.059, 0.59, 5.8, null], "900 K": [0.058, 0.58, 5.7, null]}}, "fermi_level_above_the_conduction_band_bottom_eV": {"300 K": [-0.05, 0.02, 0.16, null], "600 K": [-0.16, -0.03, 0.15, null], "900 K": [-0.29, -0.1, 0.13, null]}, "conductivity_mass_in_electron_masses": {"300 K": [0.47, 0.47, 0.48, null], "600 K": [0.48, 0.48, 0.49, null], "900 K": [0.48, 0.49, 0.5, null]}, "seebeck_mass_in_electron_masses": {"300 K": [0.46, 0.46, 0.47, null], "600 K": [0.46, 0.46, 0.47, null], "900 K": [0.47, 0.47, 0.47, null]}, "highest_power_factor_over_relaxation_time_1e10_W_per_m_K2_s": {"300 K": 2.8, "600 K": 7.9, "900 K": 14}, "doping_at_that_power_factor_per_cm3": {"300 K": 3e+19, "600 K": 8e+19, "900 K": 1e+20}, "seebeck_coefficient_at_that_power_factor_microvolt_per_K": {"300 K": -130, "600 K": -131, "900 K": -136}, "gap_of_these_bands_eV": 6.48}, "ground_state": {"method": "r²SCAN", "program": "dft", "energy_above_hull_meV_per_atom": 6, "magnetic_order": "none"}, "notes_on_the_results": {"notes": ["The bands are r²SCAN's, corrected by a fit to HSE06's own levels at 49 k-points. Near the edges the fit misses a point that is left out of it by about 18 meV, on average.", "The bands have a gap of 6.48 eV, against a gap of 5.36 eV in r²SCAN with spin–orbit coupling.", "Within 0.3 eV of their bottom, the conduction bands have minima at Γ (one valley). Near the valence band's top the fit misses one of HSE06's own levels by 40 meV.", "A null Seebeck coefficient at one doping is where the Fermi level would lie over 0.5 eV beyond the gap, which wasn't calculated."]}, "run_times": {"this_property": ["r²SCAN+SOC single point with band energies, 4 runs (24 atoms, 45 k-points): from 8 s (bands at 7 k-points) to 29 s (bands at 72 k-points) on 16 vCPUs (AMD EPYC), summing to 64 s.", "Gaussian-process model of a hybrid's correction to the bands, 4 runs: 1 to 2 s each on 4 vCPUs (AMD EPYC), summing to 5 s.", "HSE06+SOC single point with band energies, 3 runs (24 atoms, 16 k-points, light settings): from 76 s (bands at 12 k-points) to 1.9 min (bands at 18 k-points) on 16 vCPUs (AMD EPYC), summing to 4.7 min.", "BoltzTraP2, band interpolation and Boltzmann transport (24 atoms, 16 bands, 80 irreducible k-points): 5 s on 4 vCPUs (AMD EPYC).", "BoltzTraP2, band interpolation and search for valleys (24 atoms, 16 bands, 80 irreducible k-points): 2 s on 4 vCPUs (AMD EPYC).", "Together these used 93 vCPU-minutes."]}}